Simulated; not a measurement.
{"formula": "Ca2PtAlO6", "space_group": "P2_1/c", "property": "magnetic ground state among collinear orders", "method": {"name": "r²SCAN", "program": "dft", "known_error": "On oxides and halides that come out as metals without a U in our tests, it told rightly whether a magnet has a net moment or is an antiferromagnet in 25 of 44, and gave moments to 32 of 38 that have no magnetic order. Its competing phases and elements may have used any of our builds. Put on one zero, their energies agreed within 0.13 meV per atom in nine of ten, but about one magnetic run in fifty ended in another state."}, "notes": ["The values leave out spin–orbit coupling."], "values": {"magnetic_order": "none", "kind_of_order_is_decided_in_this_method": true, "net_moment_μB_per_formula_unit": 0.0}, "structure": {"cell": {"a": 5.312, "b": 5.4, "c": 9.214, "beta": 125.18}, "sites": [["Ca", "4e", 0.2396, 0.0474, 0.75], ["Pt", "2a", 0, 0, 0], ["Al", "2d", 0.5, 0, 0.5], ["O", "4e", 0.1688, 0.201, 0.4588], ["O", "4e", 0.2574, 0.7126, 0.4569], ["O", "4e", 0.3373, 0.0188, 0.2561]], "relaxed_in": "r²SCAN", "starting_structure": "a calculated one from the Alexandria database"}, "ground_state": {"method": "r²SCAN", "program": "dft", "energy_above_hull_meV_per_atom": 42}, "notes_on_the_results": {"notes": ["No lower state came from starting with parallel or opposed spins."]}}